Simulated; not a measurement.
{"property": "adsorption energy", "adsorbate": "OH", "adsorbate_name": "hydroxyl radical", "adsorbate_formula": "HO", "surface": "bare rutile TiO₂(110)", "series": ["Adsorption of OHx on bare rutile TiO₂(110), changing the number of H", "Adsorption of the radicals CH3, NH2, OH and F on bare rutile TiO₂(110), changing the element", "Adsorption of OH on the bare (110) faces of rutile oxides, changing the metal", "Adsorption of OH on bare TiO₂ and SrTiO₃, changing the form and face", "Adsorption of OH on rutile TiO₂(110), changing how the surface is ended"], "definition": "The energy of the slab with one adsorbate, less those of the relaxed clean slab and the free adsorbate, so that a negative one means binding. It has no zero-point, thermal or spin–orbit term.", "method": "Plane-wave PAW DFT, with a dipole correction and Gaussian smearing of 0.01 eV, extrapolated to none. r²SCAN+rVV10 relaxed the slabs at a cutoff of 570 eV with a shifted 2×2 mesh. rev-vdW-DF2, RPBE-D3 and HSE06-D3 are self-consistent single points on those structures, at 510 eV. D3 is the dftd3 library's, with zero damping for RPBE and Becke–Johnson damping for HSE06. The free adsorbate is in a box, at Γ. The DFT code's cutoffs are the middle of a smooth edge, and its single points have its search for lower electronic states. Its runs with the adsorbate are spin-polarised, with the total moment held. This state may have a partly filled band, so it and the clean slab also had single points with a shifted 4×4 mesh, with a free moment, which ended at 0.0 μB. Those move its energy in r²SCAN+rVV10 only by 0.02 eV (1% of the first value), and the first mesh's values are kept.", "slab": "The slab was cut from the bulk crystal, with 3 trilayers, of which the lowest is held. Its back has split water, which stands in for the crystal below. Its cell has 78 O, 12 H and 36 Ti, and one adsorbate on one side, which is 0.87 per nm².", "search": "The learned potential PET-MAD with D3 proposed poses from 80 starts and 24 further moves. DFT took a few steps in 3 trials, and went on to relax 3. The search was for the whole molecule, and didn't look for its reactions, whose products may lie much lower. Starts were put in contact, so a barrier may lie between the gas and a structure here.", "known_errors": "Against 25 measured energies of small molecules on bare MgO, TiO₂ and ZnO, r²SCAN+rVV10 passed our check. It missed them by 0.12 eV on average (20% of their mean), always binding too strongly, and changes between like cases by 0.08 eV (23%). The other methods' errors in the energies were 9% in rev-vdW-DF2, 17% in RPBE-D3, 24% in HSE06-D3 and 19% in ωB97M-V. None of those adsorbates was a radical or a reactive fragment, so this case counts as unchecked. In 76 adsorptions of molecules on silicon and, less often, its oxide and nitride, mostly weak ones, the mean differences from our values corrected to CCSD(T) were 8% (0.05 eV) for r²SCAN+rVV10, 10% for rev-vdW-DF2, 12% for ωB97M-V, 15% for RPBE-D3 and 17% for HSE06-D3. In 70 random cases, two searches that were at least as thorough as this one differed by over 0.05 eV in five (by up to 1.2 eV, or about 50%), and in a sixth only one of them found a minimum with the molecule whole. So a lower structure is missed in a few per cent or more. In 25 cases, 1.3 to 2 times the area moved the energy by 0.02 eV on average (1%), and 0.19 at most. In 27 cases on nine crystalline faces, a slab half as thick again moved it by 0.01 eV on average (1%) and 0.08 at most, but on rutile TiO₂(110) the thickness moved it by up to 0.3 eV (12%).", "notes": ["Binding on this face swings with the number of layers. On the bare slab, split water is bound about 0.1 eV (8%) more strongly than the mean for six and seven layers, and NH₃ within 2% of it. The slab's highest filled level lies in its lower half, about 0.3 eV inside the upper half's gap."], "doubts": ["Some of these results are doubtful; see the notes after them."], "adsorption_energy_eV": {"r²SCAN+rVV10": -1.35, "rev-vdW-DF2": -1.7, "RPBE-D3": -1.46, "HSE06-D3": -0.54}, "agreement": "The 4 functionals agree on the sign. They span 1.16 eV, or 86% of r²SCAN+rVV10's value.", "in_r²SCAN+rVV10": {"geometry": {"about": "A bond here is a distance within 0.4 Å of the sum of two covalent radii, or 0.3 Å with H.", "binding": "Its O is bonded to 1 Ti of the surface. Within the slab 1 Ti–O bond opened.", "bonds_to_the_surface": {"adsorbate O to surface Ti (which had bonds to 5 O)": {"ang": [1.78], "bond_index_ICOBI": [1.19]}}, "height_of_its_lowest_O_over_the_outermost_O_ang": 0.85, "its_most_changed_bonds_free_and_adsorbed_ang": {"O–H": [[0.973, 0.966]]}, "largest_move_in_the_slab_but_for_H_ang": {"Ti": 0.53}, "shortest_distance_to_its_periodic_images_ang": 10.49}, "parts_of_the_energy_eV": {"straining_the_slab": 2.08, "straining_the_adsorbate": 0.0, "joining_the_two_in_those_shapes": -3.43}, "rVV10's_term_within_the_whole_eV": -0.1, "bader_charges_e": {"net_on_the_adsorbate's_atoms": -0.47, "at_its_closest_bonds_before_and_after": {"adsorbate O": [-0.56, -1.09], "surface Ti (which had bonds to 5 O)": [2.33, 2.36]}}, "dipole_of_the_free_adsorbate_debye": 1.64, "shift_of_the_vacuum_level_on_adsorption_eV": 0.22, "moments_muB": {"free_adsorbate": 1.0, "clean_slab": 0.0, "slab_with_the_adsorbate": 1.0, "of_which_on_the_adsorbate_by_hirshfeld": 0.0, "largest_on_an_atom_of_the_slab": {"O": 0.04}}, "vibrations": {"about": "Harmonic and unscaled. The slab is fixed but for atoms bonded to the adsorbate (unless 6.5 or more times as heavy as their partner), so some modes are partly the slab's. The zero-point change is with all of it fixed. The adsorbed list has only modes with over 12% of their kinetic energy on the adsorbate. Modes against the surface are rough, and those under 100 cm⁻¹ aren't listed.", "free_per_cm": [3716], "adsorbed_per_cm": [3765, 754, 519, 367, 306, 185, 184, 151], "change_of_zero_point_energy_on_adsorption_eV": 0.12}, "structure": {"about": "In Å, from the slab's nearest atom, with z along the outward normal.", "cell_ang": [[10.972, 0.0, 0.0], [3.312, 10.46, 0.0], [0.0, 0.0, 27.0]], "adsorbate": ["O 0.12 -0.16 1.77", "H 0.63 -0.85 2.20"], "nearest_atoms_of_the_slab": ["Ti 0.00 0.00 0.00", "O 1.87 -2.55 0.91", "O 1.95 -0.10 -0.30", "O -0.50 -1.89 -0.30", "O -1.95 0.11 -0.22", "O 0.49 1.89 -0.22", "Ti 3.10 -1.73 -0.16", "Ti 0.71 -3.48 -0.16", "O -1.91 2.61 0.91", "Ti 2.36 1.74 -0.56", "Ti -2.38 -1.72 -0.56", "O 4.28 -0.86 0.91", "O -0.47 -4.34 0.91", "O -0.01 0.02 -2.35"]}}, "orbital_levels_from_the_vacuum_eV": {"about": "A thin slab's edges differ from a thick crystal's, and may be those of either face. An empty level within 1.2 eV of the vacuum is left out.", "r²SCAN+rVV10": {"clean_slab_over_the_whole_zone": {"highest_filled": -7.53, "lowest_empty": -5.3}, "free_adsorbate": {"highest_filled": -7.69, "lowest_empty": -5.34}, "clean_slab_on_the_mesh": {"highest_filled": -7.59, "lowest_empty": -5.22}, "with_the_adsorbate_on_the_mesh": {"highest_filled": -7.76, "lowest_empty": -7.74, "shares_of_those_on_the_adsorbate": [0.0, 0.0]}}, "HSE06": {"clean_slab_over_the_whole_zone": {"highest_filled": -8.26, "lowest_empty": -4.88}, "free_adsorbate": {"highest_filled": -8.82, "lowest_empty": -4.72}, "clean_slab_on_the_mesh": {"highest_filled": -8.33, "lowest_empty": -4.82}, "with_the_adsorbate_on_the_mesh": {"highest_filled": -8.54, "lowest_empty": -8.37, "shares_of_those_on_the_adsorbate": [0.0, 0.0]}}}, "notes_on_the_results": {"doubts": ["In HSE06, the DFT code gave the warning gap_may_close for the slab with the adsorbate.", "Its unpaired spin is spread over the slab in r²SCAN+rVV10. A self-trapped state, which could be lower, above all in a hybrid, wasn't searched for.", "With the adsorbate the slab has little or no gap in r²SCAN+rVV10, so the energy may depend more than usual on the cell, the mesh and the functional."]}, "runs_below": "They are those on the slab with its adsorbate, and any that ran out of memory. The references' had like inputs, and are left out with their warnings. The first steps were stopped after six on purpose, which the DFT code can call a failure.", "run_times": ["search for poses with the learned potential PET-MAD-S 1.6.0 and D3 (128 atoms): 1,097 s on 16 vCPUs (AMD EPYC).", "r²SCAN+rVV10 first steps from several poses in the DFT code (128 atoms): 1,285 s on 8 vCPUs (AMD EPYC).", "r²SCAN+rVV10 relaxation, 2 runs (128 atoms): 549 to 571 s each on 8 vCPUs (AMD EPYC).", "run in the DFT code that needed more memory: 671 s on 8 vCPUs (AMD EPYC).", "r²SCAN+rVV10 forces at displaced structures, for vibrations, in the DFT code (128 atoms): 1,480 s on 16 vCPUs (AMD EPYC).", "r²SCAN+rVV10 single point (128 atoms): 765 s on 16 vCPUs (AMD EPYC).", "rev-vdW-DF2 and RPBE single points (128 atoms): 521 s on 16 vCPUs (AMD EPYC).", "HSE06 single point (128 atoms): 54 s on one H200.", "r²SCAN+rVV10 single point (128 atoms): 1,220 s on 32 vCPUs (Intel Xeon)."]}